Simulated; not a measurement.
{"formula": "CsUTiTe5", "space_group": "Pmma", "property": "electric field gradients and quadrupole couplings", "method": {"name": "r²SCAN+rVV10", "program": "dft", "known_error": "In our tests on 74 crystals, none a known magnet or with a U, 83 quadrupole couplings lay typically 10% from the measured ones, but small ones can be far off, and in four salts with nearly degenerate d orbitals Fe's Mössbauer splittings were mostly 1.6 to 3 times too large."}, "notes": ["The gradients are for atoms at rest. Vzz is the tensor's principal value of largest size. A coupling is the size of eQVzz/h, for the isotope's tabulated quadrupole moment Q (Stone, IAEA, INDC(NDS)-0833, 2021). A site's number counts its element's sites in the structure's order.", "Spin–orbit coupling is left out, which can move the gradients at and beside U and Te. In our tests it moved some heavy elements' by next to nothing, and Bi's in Bi₂Se₃ by over half.", "The gradients are those of the magnetic state, whose order, uneven filling of the orbitals or slight distortion can give a site a gradient or an asymmetry that the structure's symmetry forbids. Where it makes a site's atoms differ, the largest is given. An NQR line leaves out the hyperfine field of that order, which would split it.", "The remaining notes are on the crystal's structure and ground state.", "A partly filled 5f shell has several states in r²SCAN, and a calculation can end in one that is up to 0.1 eV per atom above the lowest, with another gap and another ranking of the magnetic orders. In our tests, r²SCAN's volumes for metals with moments on uranium ran from 4% too small to 7% too large.", "DFT can miss strong correlation in the 5f bands of uranium, so the real states at the Fermi level may be quite different.", "r²SCAN+rVV10 can give a metal moments that are too large, or that the real one lacks, and can choose the wrong order."], "caution": "Some of these results are doubtful; see the notes after them.", "values": {"sites": {"Cs": {"Vzz_1e21_V_per_m2": 1.62, "asymmetry": 0.61, "isotope": "133Cs", "quadrupole_coupling_size_MHz": 0.134, "highest_NQR_line_MHz": 0.028}, "U": {"Vzz_1e21_V_per_m2": null}, "Ti": {"Vzz_1e21_V_per_m2": -2.89, "asymmetry": 0.04, "Vzz_axis": "towards a neighbouring Ti", "isotope": "49Ti", "quadrupole_coupling_size_MHz": 17.3, "highest_NQR_line_MHz": 3.7}, "Te1": {"Vzz_1e21_V_per_m2": -19.2, "asymmetry": 0.46}, "Te2": {"Vzz_1e21_V_per_m2": 59.7, "asymmetry": 0.15}, "Te3": {"Vzz_1e21_V_per_m2": -10.7, "asymmetry": 0.22}}}, "structure": {"cell": {"a": 6.144, "b": 8.395, "c": 10.434}, "sites": [["Cs", "2e", 0.25, 0, 0.2148], ["U", "2f", 0.25, 0.5, 0.6692], ["Ti", "2b", 0, 0.5, 0], ["Te", "2f", 0.25, 0.5, 0.2219], ["Te", "4h", 0, 0.2479, 0.5], ["Te", "4k", 0.25, 0.2576, 0.8917]], "relaxed_in": "r²SCAN+rVV10", "starting_structure": "a calculated one from the Materials Project"}, "ground_state": {"method": "r²SCAN+rVV10", "program": "dft", "energy_above_hull_meV_per_atom": 0, "magnetic_order": "antiferromagnetic", "kind_of_order_is_decided_in_this_method": false}, "notes_on_the_results": {"notes": ["In 10²¹ V/m², Vzz comes out as −14.8 (asymmetry 0.79) at U. That isn't given as a value, since the f shell may be partly filled, and this calculation can't be relied on for which of its orbitals are filled.", "Among the atoms of Ti, Vzz lies along 2 different directions.", "At Cs, Te1, Te2 and Te3, a coarser mesh of k-points may change the gradient by up to a quarter, or by 0.04 × 10²¹ V/m² where it is small.", "The remaining notes are on the crystal's structure and ground state.", "The ground state's moments on uranium are the spins alone, without the orbital moments that spin–orbit coupling brings. The real moments on uranium, and their order, may be quite different, and in many such metals they vanish.", "The magnetic order is undecided, since the lowest states are too close to rank with confidence."]}, "run_times": {"this_property": ["r²SCAN+rVV10 single point with electric field gradients, 2 runs (32 atoms, spin-polarised): 1.8 min (60 k-points) and 2.6 min (135 k-points) on 16 vCPUs (AMD EPYC)."]}}